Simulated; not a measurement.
{"formula": "PbCdTeO6", "space_group": "P-31c", "property": "refractive index and optical absorption", "method": {"name": "r²SCAN by independent particles, moved to HSE06's gap, without excitons, local fields, phonons or spin–orbit coupling", "program": "dft", "known_error": "In our tests on 54 crystals with direct gaps over 1.2 eV, it missed the refractive index measured below the gap by 3% on average, while Abbe numbers were about a quarter too high, and absorption near the edge was often only half the measured."}, "notes": ["If p, d or f levels of Pb and Te form a band edge, spin–orbit coupling mixes them, which can brighten a weak or forbidden transition, though not one that parity forbids, and can shrink the spread between polarisations.", "The onsets share the error of HSE06's gap. In our tests on 31 oxides and halides of Zn, Cd, Ga, In, Ge, Sn or Sb, HSE06's gap was nearly always narrower than the measured one, by 0.55 eV on average.", "The remaining notes are on the crystal's structure and ground state.", "The gap of an oxide of Zn, Cd, In or tetravalent Sn in r²SCAN is often half the real one."], "values": {"refractive_index_at_long_wavelengths": 2.06, "electronic_permittivity": 4.23, "refractive_index_at_589_nm": 2.14, "refractive_index_at_589_nm_by_polarisation": {"across c": 2.17, "along c": 2.08}, "birefringence_at_long_wavelengths": 0.103, "birefringence_at_589_nm": 0.09, "abbe_number": null, "onset_of_direct_absorption_at_1_per_μm_eV": 2.59, "onset_above_band_gap_eV": 0.4, "onset_of_direct_absorption_at_10_per_μm_eV": 3.96, "direct_absorption_at_589_nm_per_μm": 0, "efficiency_of_an_ideal_solar_cell_0.5_μm_thick_by_direct_absorption_percent": 9.1}, "structure": {"cell": {"a": 5.428, "c": 9.458}, "sites": [["Pb", "2c", "1/3", "2/3", 0.25], ["Cd", "2b", 0, 0, 0], ["Te", "2d", "2/3", "1/3", 0.25], ["O", "12i", 0.0327, 0.3771, 0.6346]], "relaxed_in": "r²SCAN", "starting_structure": "a calculated one from the Alexandria database"}, "ground_state": {"method": "r²SCAN", "program": "dft", "energy_above_hull_meV_per_atom": 20, "magnetic_order": "none"}, "notes_on_the_results": {"notes": ["Every transition is moved up by 0.94 eV, which makes the least direct gap 2.28 eV, as in HSE06. The band gap in HSE06 is 2.19 eV, and without phonons nothing is absorbed between the two.", "The transition across r²SCAN's least direct gap, at Γ, is forbidden or nearly so: its Kane energy 2|p|²/m is under 0.01 eV. The first transition at that point whose mean Kane energy is 1 eV or more lies 0.25 eV higher.", "Direct absorption that is under 1 per μm, but can still matter in a thick piece, begins at the least direct gap of 2.28 eV.", "Some polarisation reaches 1 per μm at 2.53 eV, and at 2.78 eV all of them do, a spread of 0.24 eV. By axis, it is first reached at 2.78 eV across c and 2.53 eV along c.", "Up to 9 eV, the mean ε₂, smoothed by 0.1 eV, has peaks of 2.8 at 4.7 eV, 2.6 at 6.1 eV and 3.0 at 7.5 eV.", "The mean index rises by 0.1102 from 656 to 486 nm, for an Abbe number of 10.4, which doesn't count, since the crystal absorbs at or near those wavelengths.", "Sunlight (AM1.5G) offers 10.9 mA/cm² above the band gap of 2.19 eV, of which a film 500 nm thick on a mirror, with no reflection at its front, absorbs 5.3 by direct transitions. With only the radiative loss of a perfect absorber with that gap, a film's efficiency would be 9.1%."]}, "run_times": {"this_property": ["HSE06 single point with band energies (18 atoms, 75 k-points, bands at 3 k-points): 53 s on 16 vCPUs (Intel Xeon).", "r²SCAN single point with independent-particle optics (18 atoms, 75 k-points, 139 bands, k·p interpolation between the k-points): 83 s on 4 vCPUs (Intel Xeon).", "r²SCAN single point with independent-particle optics (18 atoms, 75 k-points, 1 k-point for the optics, 24 empty bands): 20 s on 4 vCPUs (Intel Xeon).", "Together these used 21 vCPU-minutes."]}}